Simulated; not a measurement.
{"formula": "Sr2InTaO6", "space_group": "P2_1/c", "property": "point defect", "of": {"defect": "Sn on In's site"}, "method": {"name": "DD-RSH-CAM supercell at one k-point, with the atoms held where r²SCAN left them after a search in PBEsol, and corrected for its size", "program": "VASP 6.6.1, with our DFT code for the band gap and the permittivities, and pydefect 0.10.1 for the correction", "known_error": "Seventeen donors' levels were 0.19 eV from measured ones on average, but the six deeper than 0.1 eV were 0.4 off and the worst 1.7."}, "notes": ["Charges from +1 to −1 were calculated, in a supercell of 80 atoms whose images lie 11.5 Å apart. There, at one mean-value k-point, away from Γ, VASP relaxed eleven defect structures with PBEsol, and then, with r²SCAN, the best at each charge that the defect held. A relaxation stops, often at its first step in the second functional, once it is predicted to gain under 4 meV more in the first or 8 meV in the second, and that gain is counted. One that runs out of steps may have up to 50 meV left. The size correction (after Kumagai and Oba) uses a static permittivity of 20 to 23 by axis.", "Only the nearest neighbours are listed, so longer bonds may be left out.", "The remaining notes are on the crystal's structure and ground state.", "In a wide-gap oxide of Ti, V, Nb, Ta, Mo or W, the gap in r²SCAN is typically 0 to 15% below the measured edge of absorption, by our tests."], "values": {"host_band_gap_eV": 7.24, "stable_charges": [1, -1], "transition_levels": [{"charges": "+1/-1", "above_valence_band_eV": 5.54, "below_conduction_band_eV": 1.7}]}, "structure": {"cell": {"a": 5.735, "b": 5.766, "c": 9.933, "beta": 125.19}, "sites": [["Sr", "4e", 0.2555, 0.0292, 0.7496], ["In", "2a", 0, 0, 0], ["Ta", "2d", 0.5, 0, 0.5], ["O", "4e", 0.1913, 0.0158, 0.2606], ["O", "4e", 0.2623, 0.7064, 0.0352], ["O", "4e", 0.3327, 0.2264, 0.0375]], "relaxed_in": "r²SCAN", "starting_structure": "a measured one from the Crystallography Open Database"}, "ground_state": {"method": "r²SCAN", "program": "our DFT code", "energy_above_hull_meV_per_atom": 0, "magnetic_order": "none"}, "notes_on_the_results": {"notes": ["VASP then ran DD-RSH-CAM on four of the defect's structures and on the perfect cell, with the atoms held. Those are the states that were stable in r²SCAN or might become so, and the hybrid hasn't tested any other charge. The valence-band top is the perfect cell's highest level, moved by r²SCAN's step from its k-point to the true top, and the gap of 7.2 eV is DD-RSH-CAM's by our DFT code. These values leave out spin–orbit coupling, which narrows the ground state's gap by 0.03 eV. DD-RSH-CAM's share of exact exchange falls from 100% at short range to 24% at long range, which is the inverse of the crystal's electronic permittivity, and is half way between at 0.3 Å. Where a band edge is made of d levels whose shell isn't full, DD-RSH-CAM's gap can be far too wide: by 1 to 3 eV in the monoxides from MnO to NiO (Liu et al., 2020, J. Phys.: Condens. Matter 32, 015502). In our tests it is 0.7 eV too wide in TiO₂, whose shell is empty, and in LiCoO₂, whose cobalt has no moment, it is 6.5 eV where HSE06 gives 4.2.", "As the Fermi level rises through the gap, the defect's charge goes from +1 to −1. (+1/−1) lies 5.54 eV above the valence-band top and 1.70 eV below the conduction-band bottom. It takes more than one electron at once (negative U), and there the charge 0 lies 0.49 eV higher.", "Counting from the valence-band top, the study from r²SCAN's energies, in HSE06's gap of 5.8 eV, has (+1/−1) at 4.70 eV. That puts (+1/−1) 1.15 eV below HSE06's conduction-band bottom.", "At a charge of +1, it has 6 O at 2.08 Å, where In had 6 O at 2.16 Å. At a charge of −1, it has 6 O at 2.30 to 2.34 Å, where In had 6 O at 2.16 Å."]}, "run_times": {"this_property": ["Our DFT code, r²SCAN DFPT permittivity and Born charges with their ground state (20 atoms, 36 k-points, further k-points of its own for the field's response): 23 s on 16 vCPUs (AMD EPYC).", "Our DFT code, RPA@r²SCAN dielectric matrix at one q-point with its ground state (20 atoms, 2 k-points, 1,120 empty bands, 150 eV screening cutoff): 17 s on 16 vCPUs (Intel Xeon).", "Our DFT code, DD-RSH-CAM single point (20 atoms, 24 k-points): 57 s on 16 vCPUs (Intel Xeon).", "Our DFT code, DD-RSH-CAM's screened stand-in single point with band energies (20 atoms, 24 k-points, bands at 6 k-points): 3.5 min on 16 vCPUs (Intel Xeon).", "Our DFT code, r²SCAN single point (20 atoms, 36 k-points): 16 s on 4 vCPUs (Intel Xeon).", "Our DFT code, HSE06 single point with band energies (20 atoms, 24 k-points, bands at 6 k-points): 62 s on 16 vCPUs (AMD EPYC).", "Our DFT code, r²SCAN single point with band energies (20 atoms, 64 k-points, bands at 4 k-points): 21 s on 4 vCPUs (Intel Xeon).", "Our DFT code, r²SCAN DFPT Γ-point phonons, permittivity and Born charges with their ground state (20 atoms, 36 k-points, further k-points of its own for the field's response): 56 s on 16 vCPUs (AMD EPYC).", "pydefect, finite-size charge corrections, 16 runs: 2 s each on 4 vCPUs, summing to 32 s.", "Its runs, timed or not, include those on the perfect crystal, and the semilocal search for the defect's structures."]}}